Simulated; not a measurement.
{"formula": "FeSn2(CN)6", "space_group": "P-3", "property": "Mössbauer parameters", "of": {"nucleus": "119Sn"}, "method": {"name": "r²SCAN+rVV10", "program": "dft", "known_error": "In our tests its isomer shifts missed 27 measured ones by 0.12 mm/s on average, and its splittings were typically a quarter off, and too large for tin(II)."}, "notes": ["The parameters are for atoms at rest. Velocities are for the γ ray of 23.87 keV. The splitting has the sign of eQVzz, for the excited level's tabulated quadrupole moment Q of −132 mb (Stone, IAEA, INDC(NDS)-0833, 2021).", "The isomer shift is against CaSnO₃ or SnO₂, from the density at the nucleus by a straight line that is fitted to the measured shifts of 27 sites. How well it ranks similar crystals hasn't been tested.", "Spin–orbit coupling is left out, which can move the gradients at and beside Sn. In our tests it moved some heavy elements' by next to nothing, and Bi's in Bi₂Se₃ by over half.", "The remaining notes are on the crystal's structure and ground state.", "The gap in r²SCAN+rVV10 is typically 20 to 30% too narrow, by our tests."], "values": {"sites": {"Sn": {"isomer_shift_mm_per_s": 3.43, "quadrupole_splitting_mm_per_s": 1.99, "Vzz_1e21_V_per_m2": -24.0, "asymmetry": 0, "Vzz_axis": "along c"}}}, "structure": {"cell": {"a": 7.132, "c": 5.217}, "sites": [["Fe", "1a", 0, 0, 0], ["Sn", "2d", "1/3", "2/3", 0.4143], ["C", "6g", 0.0775, 0.2459, 0.8002], ["N", "6g", 0.1217, 0.4038, 0.6859]], "relaxed_in": "r²SCAN+rVV10", "starting_structure": "a calculated one from the Materials Project"}, "ground_state": {"method": "r²SCAN+rVV10", "program": "dft", "energy_above_hull_meV_per_atom": 249, "magnetic_order": "none"}, "notes_on_the_results": {"notes": ["By Löwdin's projections, Sn's valence shell holds 1.76 s and 1.38 p electrons, of which the p orbital along the axis of Vzz holds 0.67 electrons, and the two across it 0.35 each on average. These counts move charge from anions to cations, so they compare only between sites with like neighbours, and to about 0.03 electron. In our tests such counts followed large changes of a gradient, but not always those of about 10%. In a few test crystals an s electron was worth about +3.6 mm/s of shift, and a p electron −0.4."]}, "run_times": {"this_property": ["r²SCAN+rVV10 single point with electric field gradients (15 atoms, 162 k-points): 6 s on 16 vCPUs (AMD EPYC).", "r²SCAN+rVV10 single point (15 atoms, 162 k-points): 9 s on 16 vCPUs (AMD EPYC).", "Together these used 4.0 vCPU-minutes."]}}